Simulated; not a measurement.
{"formula": "RbBeMnS3", "space_group": "Cmcm", "property": "altermagnetism and spin splitting", "method": {"name": "r²SCAN", "program": "dft", "known_error": "Its classing of a given order agreed with a second analysis for all 137 antiferromagnets in our tests, so it is as sure as the calculated order and structure."}, "notes": ["The remaining notes are on the crystal's structure and ground state.", "r²SCAN can choose the wrong magnetic order, or give one to a crystal that really has none."], "caution": "The crystal's structure or ground state is in some doubt; see the notes after the results.", "structure": {"cell": {"a": 3.518, "b": 14.516, "c": 10.035}, "sites": [["Rb", "4c", 0, 0.2558, 0.25], ["Be", "4c", 0, 0.5235, 0.25], ["Mn", "4a", 0, 0, 0], ["S", "4c", 0, 0.9428, 0.25], ["S", "8f", 0, 0.3989, 0.5686]], "relaxed_in": "r²SCAN", "starting_structure": "a calculated one from the Open Quantum Materials Database"}, "values": {"is_altermagnet": false, "largest_spin_moment_within_a_sphere_μB": 3.63, "best_other_order_less_best_altermagnet_meV_per_magnetic_atom": -25}, "ground_state": {"method": "r²SCAN", "program": "dft", "energy_above_hull_meV_per_atom": 23, "magnetic_order": "antiferromagnetic"}, "notes_on_the_results": {"notes": ["In the calculated order, spins are opposed in all of the Mn–Mn pairs at 3.52 Å and in all at 5.02 Å. The real crystal's pattern can be another.", "It isn't an altermagnet, since a translation takes one spin's atoms to the other's, which makes the two spins' bands the same at every k-point. Of the orders that were searched, the best altermagnet lies 25 meV per Mn higher. That compares the best order of each sort on the structure and k-points of the search's rougher runs, and so leaves out what each gains by relaxing.", "The remaining notes are on the crystal's structure and ground state.", "Without a U, the gap in r²SCAN of a compound with moments on an open d shell can be several times too narrow."]}}